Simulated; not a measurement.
{"material": "amorphous Si₆₄Zr₁₇Ca₁₀Al₉ oxynitride with 28% N", "nominal_atomic_percent": {"Al": 3.43, "Ca": 3.81, "N": 17.34, "O": 44.59, "Si": 24.36, "Zr": 6.47}, "how_its_cells_were_made": "The learned potential PET-MAD-S 1.6 cooled 6 melts of about 101 atoms (starting temperature 3400 to 4300 K) at 74 to 95 K/ps, with its pressure corrected to DFT's, to 45% of their starting temperature, and then to 300 K in a few ps. VASP, in r²SCAN+rVV10 without spin, then relaxed each glass's atoms and volume at 0 K. Springs kept the hot anions from pairing. So fast a quench leaves more disorder than a real glass has, and the composition may really crystallise or unmix.", "cell": "Number 3 of 6. One cell's values scatter about the glass's.", "atoms_in_the_cell": {"Al": 4, "Ca": 4, "N": 18, "O": 45, "Si": 25, "Zr": 6}, "structure": {"method": "A learned potential's quench, last relaxed in r²SCAN+rVV10 by our DFT code.", "cubic_cell_side_angstrom": 11.05, "positions_angstrom": {"Al": [[10.89, 3.26, 6.36], [10.54, 6.42, 4.65], [1.2, 0.97, 4.92], [10.65, 4.22, 0.26]], "Ca": [[4.71, 3.26, 7.84], [0.59, 7.93, 0.32], [8.3, 2.0, 9.02], [3.11, 7.18, 4.83]], "N": [[0.45, 0.47, 3.38], [8.09, 0.81, 6.88], [7.61, 0.87, 4.09], [0.93, 3.98, 7.65], [4.97, 0.96, 1.01], [1.2, 2.89, 4.81], [8.77, 4.48, 0.43], [8.92, 8.84, 9.55], [0.21, 4.23, 2.24], [10.6, 10.01, 1.36], [9.6, 10.14, 5.02], [1.51, 1.65, 9.28], [7.0, 3.05, 5.26], [3.4, 4.99, 8.51], [10.06, 0.09, 9.78], [0.76, 9.01, 9.09], [6.49, 2.8, 0.31], [10.42, 2.84, 9.94]], "O": [[7.94, 8.25, 6.07], [10.52, 4.65, 4.93], [10.88, 1.23, 6.25], [8.83, 7.16, 1.17], [0.96, 6.57, 3.65], [4.43, 9.37, 1.15], [5.5, 5.26, 4.5], [5.39, 1.09, 5.87], [3.91, 3.82, 0.79], [4.63, 6.38, 0.38], [3.33, 10.84, 10.24], [6.45, 5.28, 1.61], [10.55, 7.6, 5.91], [9.68, 2.47, 3.93], [7.78, 3.41, 2.63], [9.09, 6.91, 3.8], [5.1, 3.21, 3.1], [6.18, 8.28, 8.52], [6.86, 3.54, 7.91], [8.38, 9.31, 2.43], [2.42, 5.21, 5.86], [10.51, 6.03, 10.69], [2.7, 4.65, 3.44], [1.37, 4.23, 10.44], [2.76, 0.3, 5.5], [4.82, 9.88, 6.68], [4.28, 7.03, 2.95], [7.78, 6.49, 9.86], [0.57, 1.34, 0.76], [2.11, 6.04, 1.33], [9.24, 3.39, 6.93], [4.03, 3.29, 5.45], [8.06, 0.72, 1.5], [5.1, 7.42, 6.22], [9.91, 9.85, 7.32], [6.89, 8.64, 0.04], [1.56, 6.8, 7.55], [7.72, 5.48, 6.17], [7.18, 0.32, 10.33], [3.45, 8.42, 8.13], [2.29, 7.21, 10.07], [2.41, 10.79, 1.63], [3.73, 0.99, 7.82], [4.13, 2.27, 9.87], [6.81, 7.51, 3.1]], "Si": [[4.93, 8.47, 7.49], [7.42, 8.08, 9.62], [0.08, 1.29, 10.26], [9.47, 8.77, 6.0], [0.87, 3.27, 9.19], [9.55, 0.2, 6.34], [7.77, 3.95, 6.66], [8.37, 7.71, 2.61], [6.72, 1.09, 0.62], [8.01, 2.47, 3.85], [4.09, 0.25, 6.41], [1.95, 7.95, 8.67], [2.58, 3.89, 4.91], [3.09, 1.09, 9.32], [0.8, 0.07, 1.79], [4.78, 2.54, 0.33], [2.08, 5.25, 7.51], [3.78, 10.77, 0.77], [10.3, 9.65, 8.96], [1.4, 5.41, 2.58], [8.91, 6.06, 10.98], [10.92, 3.52, 3.73], [5.46, 3.63, 4.58], [7.02, 1.15, 5.65], [7.38, 4.01, 1.18]], "Zr": [[3.08, 5.43, 10.46], [4.58, 5.11, 2.31], [8.73, 10.09, 0.22], [6.8, 6.88, 5.17], [9.43, 10.94, 3.16], [5.49, 7.8, 1.38]]}}, "density": {"method": "The volume that VASP's r²SCAN+rVV10 gave after the learned potential's quench.", "known_error": "It was 4% from the measured density (root mean square) in 45 oxide glasses and dense films.", "g_per_cm3": 3.06}, "thermal_conductivity": {"method": "Calculated by the harmonic theory of Allen and Feldman, in r²SCAN+rVV10 without spin, by our plane-wave PAW DFT code. That relaxed the cell's atoms again at its volume, to 0.003 eV/Å, and found its force constants by perturbation theory, at 500 eV and Γ. They were interpolated to 4×4×4 wavevectors, with the long-ranged forces of the Born charges. A mode's diffusivity sums its couplings to the others by the heat flux, and we gave that sum's delta function a Gaussian's standard deviation of 1.4 meV, which is four spacings of the lower half of the modes. The modes have Bose–Einstein statistics, and the structure is frozen at every temperature. Anharmonicity, the long free paths of sound waves, any electrons' heat and a film's interfaces are left out.", "known_error": "It usually reads low, and it failed its check on films. For about 55 bulk oxide glasses at room temperature, it gave a median 0.8 of the measured value, and 0.65 to 1.1 for eight in ten. About a quarter of those were measured as diffusivities, which we multiplied by our own heat capacities. For 19 oxide and nitride films the median was 0.8 too, but that range was 0.5 to 1.6, and it predicted the changes between one laboratory's films no better than assuming none. In–Zn and In–Ga–Zn oxides read 0.45 to 0.75, and no oxide of Hf or Zr could be checked. Other temperatures are nearly unchecked, and the cold values can be much lower still, as Si₃N₄'s was at 100 K.", "at_300_k_w_per_m_k": 0.94, "along_x_y_and_z_at_300_k_w_per_m_k": [1.07, 0.885, 0.866], "by_temperature_w_per_m_k": {"100 K": 0.458, "150 K": 0.645, "200 K": 0.776, "250 K": 0.87, "300 K": 0.94, "400 K": 1.03, "500 K": 1.09, "600 K": 1.13}}, "dielectric_response": {"method": "Perturbation theory in r²SCAN+rVV10 by our DFT code, on a shifted 2×2×2 mesh, with the ions' part from the harmonic modes at Γ. One soft mode can dominate that part in a cell.", "known_error": "These weren't themselves checked against measurements. In 356 oxide cells both constants were a median 2% above those of a method in VASP, whose static constant erred by about 25% against measured oxides. That one was 1.6 to 1.8 times too high for five of nine films with much La or Zr, and only 0.4 to 0.6 of the four highest measured constants, those of Nb₂O₅, SrTa₂O₆, LaLuO₃ and a bismuth borate.", "electronic_dielectric_constant": 3.14, "static_dielectric_constant": 8.28, "mean_born_charges_e": {"Al": 2.87, "Ca": 2.42, "N": -2.25, "O": -1.96, "Si": 3.22, "Zr": 4.51}}, "run_times": ["r²SCAN+rVV10 relaxation, perturbation theory with a field and Allen–Feldman sums in our DFT code (102 atoms): 446 s on 16 vCPUs (AMD EPYC)."]}